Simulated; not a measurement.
{"formula": "YTi2TaO8", "space_group": "C2/m", "property": "phonon spectrum", "method": {"name": "harmonic phonons by finite displacements in r²SCAN", "program": "Our DFT code for the forces and phonopy 4.13 for the interpolation, with our own scripts for the force constants and sums", "known_error": "In our tests of r²SCAN, 11 of 136 crystals with a measured structure had an imaginary mode, and in 7 crystals whose lowest mode was at 20i to 73i cm⁻¹, VASP's lay within 9 cm⁻¹ of it."}, "notes": ["The force constants are from frozen waves at 6 distinct wavevectors, on a superlattice that is at least 9 Å across.", "The LO–TO splitting is from Born charges and ε∞ found by perturbation theory in our DFT code with r²SCAN.", "The zone's boundary is listed only where a wave doubles the cell.", "The dispersion's lines are in the reciprocal axes of the conventional cell, and run from Γ up to the wave that doubles the primitive cell. A point with * is interpolated, which is least sure for the lowest branches, and can make a real mode imaginary. At ζ = 0 the longitudinal modes have their shift for that direction. On a superlattice under 10 Å across, a low mode with * can be off by half or more, as one was in our test of HfVGe.", "A negative frequency is an imaginary one.", "Wavevectors q are in the reciprocal axes of the conventional cell.", "The values leave out spin–orbit coupling.", "The remaining notes are on the crystal's structure and ground state.", "The gap in r²SCAN is typically 20 to 30% too narrow, by our tests."], "caution": "Some of these results are doubtful; see the notes after them.", "values": {"has_imaginary_modes": true, "most_imaginary_frequency_cm-1": -83, "most_imaginary_at": "q = (1, 0, 0)", "highest_frequency_cm-1": 856, "optical_frequencies_at_gamma_cm-1": [-81, 62, 116, 158, 177, 192, 199, 220, 260, 268, 274, 292, 293, 303, 303, 320, 364, 386, 402, 418, 432, 455, 472, 481, 492, 522, 545, 559, 576, 580, 736, 745, 844], "frequencies_at_zone_boundary_cm-1": {"q = (1, 0, 0)": [-83, 33, 46, 73, 106, 153, 175, 185, 212, 223, 230, 241, 247, 277, 278, 298, 310, 315, 347, 352, 358, 387, 405, 447, 460, 471, 473, 496, 516, 558, 563, 596, 685, 737, 775, 836], "q = (1/2, 1/2, 1/2)": [-48, 102, 103, 128, 137, 157, 176, 191, 191, 197, 206, 220, 240, 255, 276, 314, 326, 328, 333, 389, 396, 417, 430, 433, 465, 494, 506, 513, 513, 547, 554, 649, 653, 758, 784, 830], "q = (1/2, 1/2, 0)": [52, 73, 90, 112, 142, 158, 174, 185, 188, 195, 203, 230, 258, 260, 266, 300, 320, 323, 354, 364, 400, 415, 430, 435, 450, 472, 489, 532, 543, 558, 568, 636, 658, 740, 791, 848], "q = (1, 0, 1/2)": [53, 55, 79, 86, 129, 153, 176, 198, 213, 225, 241, 247, 248, 274, 282, 309, 316, 330, 349, 359, 380, 398, 438, 441, 445, 454, 476, 477, 508, 528, 567, 589, 705, 751, 763, 828], "q = (0, 0, 1/2)": [54, 56, 68, 80, 136, 157, 168, 173, 180, 224, 227, 241, 259, 262, 276, 294, 330, 344, 350, 397, 403, 417, 423, 446, 465, 468, 493, 494, 526, 544, 563, 564, 742, 771, 779, 835]}, "dispersion_cm-1": {"(ζ, 0, 0)": {"ζ = 0": [-50, 0, 0, 0, 62, 116, 176, 192, 199, 220, 260, 268, 274, 292, 292, 303, 303, 319, 327, 364, 386, 417, 418, 455, 468, 472, 492, 522, 523, 545, 559, 576, 669, 745, 802, 844], "ζ = 1/2*": [52, 53, 69, 80, 124, 157, 161, 189, 205, 209, 226, 252, 264, 268, 289, 294, 310, 313, 336, 349, 381, 405, 411, 456, 466, 473, 497, 505, 509, 559, 562, 613, 655, 718, 796, 838], "ζ = 1": [-83, 33, 46, 73, 106, 153, 175, 185, 212, 223, 230, 241, 247, 277, 278, 298, 310, 315, 347, 352, 358, 387, 405, 447, 460, 471, 473, 496, 516, 558, 563, 596, 685, 737, 775, 836]}, "(0, ζ, 0)": {"ζ = 0": [-81, 0, 0, 0, 62, 116, 158, 177, 199, 220, 240, 260, 274, 276, 293, 303, 303, 320, 337, 386, 402, 418, 418, 432, 472, 481, 481, 522, 545, 559, 576, 580, 736, 745, 822, 844], "ζ = 1/2*": [-81, 74, 81, 90, 138, 163, 168, 182, 204, 205, 220, 233, 237, 252, 279, 283, 301, 323, 369, 393, 395, 405, 423, 444, 447, 451, 498, 519, 539, 560, 565, 597, 721, 737, 807, 856], "ζ = 5/6*": [-83, 50, 57, 104, 107, 157, 170, 181, 215, 218, 230, 242, 252, 262, 279, 279, 291, 330, 352, 366, 368, 396, 411, 444, 459, 464, 476, 496, 527, 552, 564, 598, 690, 737, 779, 841], "ζ = 1": [-83, 33, 46, 73, 106, 153, 175, 185, 212, 223, 230, 241, 247, 277, 278, 298, 310, 315, 347, 352, 358, 387, 405, 447, 460, 471, 473, 496, 516, 558, 563, 596, 685, 737, 775, 836]}, "(0, 0, ζ)": {"ζ = 0": [0, 0, 0, 62, 80, 116, 159, 190, 192, 199, 220, 268, 269, 274, 292, 303, 303, 316, 364, 378, 386, 418, 420, 455, 470, 472, 492, 522, 542, 545, 559, 576, 736, 745, 789, 844], "ζ = 1/4*": [37, 50, 66, 69, 100, 127, 154, 191, 194, 211, 227, 236, 261, 275, 294, 305, 312, 324, 361, 387, 399, 411, 419, 450, 471, 479, 491, 502, 534, 546, 561, 569, 740, 754, 786, 840], "ζ = 1/2": [54, 56, 68, 80, 136, 157, 168, 173, 180, 224, 227, 241, 259, 262, 276, 294, 330, 344, 350, 397, 403, 417, 423, 446, 465, 468, 493, 494, 526, 544, 563, 564, 742, 771, 779, 835]}}, "density_of_states": {"bin_width_cm-1": 50, "percent_of_modes": [2, 6, 6, 9, 10, 9, 8, 7, 9, 9, 7, 5, 2, 2, 3, 3, 3, 0], "percent_imaginary": 1.4}, "mean_frequency_cm-1": null, "zero_point_energy_meV_per_atom": null, "vibrational_entropy_J_per_K_mol_atoms": null, "isochoric_heat_capacity_J_per_K_mol_atoms": null}, "structure": {"cell": {"a": 6.847, "b": 6.554, "c": 6.383, "beta": 91.8}, "sites": [["Y", "2a", 0, 0, 0], ["Ti", "4i", 0.4675, 0, 0.7521], ["Ta", "2c", 0, 0, 0.5], ["O", "4i", 0.296, 0, 0.5141], ["O", "4i", 0.3232, 0, 0.9866], ["O", "8j", 0.001, 0.2073, 0.7235]], "relaxed_in": "r²SCAN", "starting_structure": "a calculated one from the Alexandria database"}, "ground_state": {"method": "r²SCAN", "program": "our DFT code", "energy_above_hull_meV_per_atom": 98, "magnetic_order": "none"}, "notes_on_the_results": {"notes": ["There are imaginary modes at 3 of the 6 wavevectors that were calculated. The lowest calculated mode is 83i cm⁻¹ at the zone-boundary point q = (1, 0, 0). It has 43% of its kinetic energy on Ta, 34% on Ti and 13% on Y. Ti moves furthest. So the crystal would distort at 0 K, unless zero-point motion prevents it. Heat can make such a structure stable, which harmonic phonons can't show.", "The optical frequencies at Γ are without the shift of the longitudinal modes, which takes none above the highest.", "The sums over the modes don't count as values, since they need every mode to be real. With every imaginary mode, which is 1.4% of all, taken as a real one of the same size, the sums over the zone give a mean frequency of 365 cm⁻¹, a zero-point energy of 67.9 meV per atom, and at 298 K an entropy of 19.5 and a heat capacity of 18.9 J/(K·mol of atoms)."]}, "run_times": {"this_property": ["Our DFT code, r²SCAN single point, 27 runs (12 atoms, 128 k-points): 19 to 43 s each on 4 vCPUs (Intel Xeon), summing to 15 min.", "Our DFT code, r²SCAN single point, 74 runs (24 atoms, 64 k-points): 9 to 35 s each on 16 vCPUs, summing to 25 min.", "Our DFT code, r²SCAN DFPT permittivity and Born charges with their ground state (12 atoms, 96 k-points, further k-points of its own for the field's response): 25 s on 16 vCPUs (Intel Xeon).", "phonopy, phonon spectrum and thermal properties from given force constants (12 atoms): 5 s on 4 vCPUs (AMD EPYC).", "phonopy, phonon density of states from given force constants (12 atoms): 3 s on 4 vCPUs (AMD EPYC).", "phonopy, phonon dispersion from given force constants (12 atoms): 2 s on 4 vCPUs (AMD EPYC).", "Together these used 7.8 vCPU-hours."]}}